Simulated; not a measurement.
{"formula": "ZrOTe", "space_group": "P4/nmm", "property": "point defect", "of": {"defect": "Al on Zr's site"}, "method": {"name": "r²SCAN+rVV10 supercell at one k-point, searched from several starting structures in PBEsol, corrected for its size, and set against HSE06's band edges", "program": "VASP 6.6.1, with our DFT code for the band edges and the permittivity, and pydefect 0.10.1 for the correction", "known_error": "Twenty-four acceptors' levels were 0.26 eV from measured ones on average, and mostly too deep; formation energies were 0.5 eV off for Schottky and Frenkel pairs, nearly all in halides, and a like calculation of neutral oxygen vacancies was 0.8 eV off."}, "notes": ["Charges from +1 to −1 were calculated, in a supercell of 48 atoms whose images lie 10.3 Å apart. There, at one mean-value k-point, away from Γ, VASP relaxed eight defect structures with PBEsol, and then, with r²SCAN+rVV10, the best at each charge that the defect held. A relaxation stops, often at its first step in the second functional, once it is predicted to gain under 4 meV more in the first or 8 meV in the second, and that gain is counted. One that runs out of steps may have up to 50 meV left. The size correction (after Kumagai and Oba) uses a static permittivity of 11 to 24 by axis.", "O₂ is taken as no richer than at 1000 K and 1 bar, and all else is at 0 K.", "This Al has no valence electron left to give once the defect's charge is −1, so at +1 the further holes are on the host's atoms. Only the nearest neighbours are listed, so longer bonds may be left out.", "The remaining notes are on the crystal's structure and ground state.", "With spin–orbit coupling a gap in r²SCAN+rVV10 is usually too narrow, so it needn't be nearer the real one than the gap without."], "caution": "The crystal's structure or ground state is in some doubt; see the notes after the results.", "structure": {"origin_choice": 2, "cell": {"a": 3.646, "c": 8.987}, "sites": [["Zr", "2c", 0.25, 0.25, 0.1334], ["O", "2a", 0.75, 0.25, 0], ["Te", "2c", 0.25, 0.25, 0.6818]], "relaxed_in": "r²SCAN+rVV10", "starting_structure": "a calculated one from the Alexandria database"}, "values": {"host_band_gap_eV": 1.29, "stable_charges": [1, -1], "transition_levels": [{"charges": "+1/-1", "above_valence_band_eV": 0.29, "below_conduction_band_eV": 1.0}], "formation_energy_with_fermi_level_at_valence_band_top_eV": {"+1": 1.77, "-1": 2.34}, "formation_energy_with_fermi_level_in_mid_gap_eV": 1.7, "growth_for_these_energies": {"favours_the_defect": "most", "chemical_potentials_from_elements_at_0_K_eV": {"Al": -2.02, "Zr": -2.86}, "in_equilibrium_with": ["the phases into which the crystal would decompose, in its place", "solid ZrO₂ from the Materials Project", "solid ZrTe₂ from the Materials Project", "solid Al₂O₃ from the Materials Project", "solid ZrTe₃ from the Materials Project"]}}, "ground_state": {"method": "r²SCAN+rVV10", "program": "our DFT code", "energy_above_hull_meV_per_atom": 21, "magnetic_order": "none"}, "notes_on_the_results": {"notes": ["Aligned by the mean electrostatic potential, HSE06's valence-band top lies 0.21 eV below r²SCAN+rVV10's, and its conduction-band bottom 0.25 eV above r²SCAN+rVV10's, whose gap is 0.84 eV with the supercell's settings. These values leave out spin–orbit coupling, which narrows the ground state's gap by 0.23 eV. Unless it is said below, a deep level stays put while those edges move, so its depth changes by that edge's shift.", "The level (+1/−1) takes more than one electron at once (negative U), and there the charge 0 lies 0.27 eV higher by a hydrogen-like estimate.", "At a charge of −1, it has 4 O at 1.90 Å, where Zr had 4 O at 2.18 Å and 4 Te at 3.07 Å (of which 4 Te are now 3.35 to 3.46 Å away), and lies 0.5 Å off the site. At a charge of +1, it has 4 O at 1.88 to 1.91 Å and 1 Te at 2.92 Å, where Zr had 4 O at 2.18 Å and 4 Te at 3.07 Å (of which 3 Te are now 3.45 to 4.04 Å away), and lies 0.5 Å off the site, and one Te atom has moved 0.9 Å away from the defect's site.", "These energies put the crystal 21 meV per atom above its competing phases of other formulas, which is within the functional's error, so it is taken as level with them, which narrows the chemical potentials' range or fixes them.", "The remaining notes are on the crystal's structure and ground state.", "At its size, the gap in r²SCAN+rVV10 is typically 20 to 40% too narrow, by our tests, and can be under half the real one."]}, "run_times": {"this_property": ["Our DFT code, r²SCAN single point, 2 runs (6 atoms): 6 s (100 k-points) and 6 s (294 k-points) on 4 vCPUs (AMD EPYC).", "Our DFT code, r²SCAN single point with band energies, 2 runs (6 atoms, 196 k-points): 7 s (bands at 17 k-points) and 11 s (bands at 123 k-points) on 4 vCPUs (AMD EPYC).", "Our DFT code, HSE06 single point with band energies (6 atoms, 128 k-points, bands at 2 k-points): 37 s on 16 vCPUs (Intel Xeon).", "Our DFT code, r²SCAN single point with band energies (6 atoms, 144 k-points, bands at 4 k-points): 7 s on 4 vCPUs (Intel Xeon).", "Our DFT code, r²SCAN DFPT Γ-point phonons, permittivity and Born charges with their ground state (6 atoms, 196 k-points, 1,176-point k-mesh for the density and further k-points of its own for the field's response): 56 s on 16 vCPUs (Intel Xeon).", "pydefect, finite-size charge corrections, 7 runs: 2 to 3 s each on 4 vCPUs, summing to 15 s.", "Its runs, timed or not, include those on the perfect crystal, and any on an element, but not those behind its hull of competing phases."]}}